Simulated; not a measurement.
{"formula": "Sm2Hf2O5S2", "space_group": "I4/mmm", "property": "relaxed structure and formation energy", "method": {"name": "r²SCAN", "program": "our DFT code", "known_error": "On compounds of trivalent lanthanides with 4f in the core in our tests, it missed measured volumes by 1.5% and five formation enthalpies by 0.1 eV per atom on average. Its competing phases and elements may have used any of our builds. Put on one zero, their energies agreed within 0.13 meV per atom in nine of ten, but about one magnetic run in fifty ended in another state."}, "notes": ["A learned potential took the relaxation's first steps, and DFT finished it. No distortion of lower symmetry was looked for, except any that an order of spins or orbitals brings, so the crystal may be unstable against one.", "The values with spin–orbit coupling rest on a further run, with no atom moved. All the others leave it out. In our tests on six compounds, our DFT code and VASP differed by 0.01 eV per atom on average in the coupling's effect on the formation energy.", "The hull is built from a list of measured and predicted phases of these elements, in the same method. Most of those were relaxed by a learned potential and then loosely by DFT, which in a few left the potential's cell as it was.", "A label such as O1 counts that element's sites, in the structure's order.", "Our list of phases has no other structure of this formula, so none was compared.", "Sm is calculated as trivalent, with its 4f electrons held in the core, so their moment and levels are left out. Its PAW file is pslibrary's, regenerated with an added f projector that was set by agreement with VASP.", "Holding 4f in the core leaves false steps in formation energy from one lanthanide to the next. In our tests against measurement, and relative to La₂O₃, the sesquioxides in plain r²SCAN are bound too weakly by 0.4 eV for each Pr, 0.25 for Nd and 0.1 for Sm, and too strongly by up to 0.1 for Tb to Er and 0.2 for Tm. Gd's and Lu's, with 4f in the valence, are 0.15 and 0.2 too weak on that scale. The steps are smaller in alloys. The energy above the hull mostly cancels these steps. A frozen 4f shell overstates the lanthanides' contraction. In our r²SCAN tests against measured cells, insulators' volumes were typically 2% too large with Pr or Nd and 1 to 2% too small with Dy to Tm, against 0.5% too large with Y, La or Lu. Sm's empty 4f level may really lie below the conduction band, and narrow the gap.", "The gap in r²SCAN is usually too narrow, unless a real 4f level lies inside it.", "Its values with spin–orbit coupling are our DFT code's without it, plus the changes that VASP finds in r²SCAN, since our DFT code can't add it with our PAW files that hold 4f electrons in the core."], "values": {"formation_energy_eV_per_atom": -3.414, "energy_above_hull_meV_per_atom": 0, "band_gap_eV": 2.86, "gap_is_direct": true, "least_direct_gap_eV": 2.86, "density_g_per_cm3": 7.16, "volume_Å3_per_atom": 16.92, "magnetic_order_without_4f_moments": "none", "formation_energy_with_spin_orbit_eV_per_atom": -3.4, "band_gap_with_spin_orbit_eV": 2.78, "least_direct_gap_with_spin_orbit_eV": 2.78, "dimensions_of_bonding": 3, "is_polar": false, "nearest_neighbours_Å": {"Hf–O": 1.94, "Sm–O": 2.53, "Sm–S": 2.92}, "neighbours": {"Sm": "4 O at 2.53 Å and 5 S at 2.92 Å", "Hf": "5 O (1 at 1.94 and 4 at 2.06 Å) and 1 S at 2.97 Å [HfO₅S octahedron, uneven bonds, angles 74 to 106°]", "O1": "2 Hf at 1.94 Å (180° apart)", "O2": "2 Hf at 2.06 Å (148° apart) and 2 Sm at 2.53 Å", "S": "5 Sm at 2.92 Å and 1 Hf at 2.97 Å"}, "shortest_distances_of_other_pairs_Å": {"Sm–Hf": 3.52, "Hf–Hf": 3.88, "Sm–Sm": 3.95}, "lowest_mixture_of_other_formulas": [{"formula": "HfO2", "space_group": "P2_1/c", "share_of_atoms": 0.545, "formation_energy_eV_per_atom": -3.802, "structure_is_from": "the Materials Project"}, {"formula": "Sm2S3", "space_group": "Pnma", "share_of_atoms": 0.227, "formation_energy_eV_per_atom": -2.403, "structure_is_from": "the Materials Project"}, {"formula": "Sm2O2S", "space_group": "P-3m1", "share_of_atoms": 0.227, "formation_energy_eV_per_atom": -3.451, "structure_is_from": "the Materials Project"}], "energy_above_that_mixture_meV_per_atom": -9}, "structure": {"cell": {"a": 3.953, "c": 23.816}, "sites": [["Sm", "4e", 0, 0, 0.3288], ["Hf", "4e", 0, 0, 0.0814], ["O", "2a", 0, 0, 0], ["O", "8g", 0, 0.5, 0.1051], ["S", "4e", 0, 0, 0.2061]], "relaxed_in": "r²SCAN", "before_relaxation": {"source": "a calculated one from the Open Quantum Materials Database", "space_group": "I4/mmm", "cell": {"a": 3.951, "c": 23.742}, "sites": [["Sm", "4e", 0, 0, 0.3286], ["Hf", "4e", 0, 0, 0.0816], ["O", "2a", 0, 0, 0], ["O", "8g", 0, 0.5, 0.1051], ["S", "4e", 0, 0, 0.2062]]}}, "notes_on_the_results": {"notes": ["Through its 4 O and 5 S, Sm shares faces with 4 Sm and 4 Hf, edges with 4 Sm, and corners with 4 Sm and 1 Hf. Through its 5 O and 1 S, Hf shares faces with 4 Sm, and corners with 1 Sm and 5 Hf (Hf–O–Hf 148 to 180°).", "The formation energy is relative to rhombohedral Sm, hcp Hf, O₂ molecules and orthorhombic S₈.", "No moments survive from a start with parallel spins.", "The band gap is direct, at the zone-boundary point k = (0, 0, 1). The valence bands are as high at Γ, to within 0.01 eV. Here k is in the reciprocal axes of the conventional cell.", "In VASP's r²SCAN, the gap with spin–orbit coupling is 2.78 eV, against 2.86 eV without it."]}, "run_times": {"relaxation_and_ground_state": ["The learned potential PET-OMat, first guess at the structure, which DFT may not use (11 atoms): 8 s on 4 vCPUs (AMD EPYC).", "Our DFT code, r²SCAN single point, 2 runs (11 atoms): 8 s (200 k-points) and 13 s (49 k-points, spin-polarised) on 4 vCPUs (Intel Xeon).", "Our DFT code, r²SCAN relaxation (11 atoms, 49 k-points, 5 steps): 15 s on 4 vCPUs (Intel Xeon).", "Our DFT code, r²SCAN single point with band energies, 2 runs (11 atoms, 49 k-points): 7 s (bands at 6 k-points) and 13 s (bands at 48 k-points) on 4 vCPUs (Intel Xeon)."]}}